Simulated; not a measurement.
{"formula": "C5H6N2NiO6", "space_group": "P-1", "property": "magnetic ground state among collinear orders", "method": {"name": "r²SCAN+U+rVV10 (U = 2.4 eV on Ni)", "program": "dft", "known_error": "On oxides and halides with a U in our tests, it told rightly whether a magnet has a net moment or is an antiferromagnet in 158 of 184, missed measured ordered moments by 0.3 μB on average, and gave an order to 10 of 11 that really have none. Its competing phases and elements may have used any of our builds. Put on one zero, their energies agreed within 0.13 meV per atom in nine of ten, but about one magnetic run in fifty ended in another state."}, "notes": ["The moments are spins alone, and a site's is that within a sphere whose radius is about 0.4 of its atom's shortest bond.", "A label such as O2 counts that element's sites, in the structure's order.", "In our tests on oxides of divalent Mn or Ni, the gap in r²SCAN with a U was mostly too narrow, by up to 1.8 eV."], "caution": "Some of these results are doubtful; see the notes after them.", "values": {"magnetic_order": "ferromagnetic", "kind_of_order_is_decided_in_this_method": false, "net_moment_μB_per_formula_unit": 2.0, "magnetisation_T": 0.13, "site_moments_μB": {"Ni": 1.71, "O2": 0.04, "O3": 0.03, "O6": 0.03}, "list_of_orders": [{"order": "spins opposed in none of the Ni–Ni pairs at 3.21 Å, none at 4.85 Å, all at 5.89 Å and all at 7.61 Å", "energy_meV_per_magnetic_atom": -0.8}, {"order": "spins opposed in none of the Ni–Ni pairs at 3.21 Å, all at 4.85 Å, none at 5.89 Å and none at 7.61 Å", "energy_meV_per_magnetic_atom": -0.8}, {"order": "spins opposed in none of the Ni–Ni pairs at 3.21 Å, all at 4.85 Å, all at 5.89 Å and none at 7.61 Å", "energy_meV_per_magnetic_atom": -0.8}, {"order": "spins opposed in none of the Ni–Ni pairs at 3.21 Å, none at 4.85 Å, none at 5.89 Å and all at 7.61 Å", "energy_meV_per_magnetic_atom": -0.7}, {"order": "spins opposed in all of the Ni–Ni pairs at 3.21 Å, none at 4.85 Å, none at 5.89 Å and all at 7.61 Å", "energy_meV_per_magnetic_atom": -0.1}, {"order": "parallel spins", "energy_meV_per_magnetic_atom": 0}]}, "structure": {"cell": {"a": 6.808, "b": 7.286, "c": 8.485, "alpha": 106.83, "beta": 90.27, "gamma": 112.69}, "sites": [["Ni", "2i", 0.2086, 0.2174, 0.059], ["C", "2i", 0.1323, 0.2241, 0.7214], ["C", "2i", 0.2235, 0.2352, 0.5649], ["C", "2i", 0.419, 0.2461, 0.3596], ["C", "2i", 0.4199, 0.2366, 0.5214], ["C", "2i", 0.4199, 0.7384, 0.7575], ["O", "2i", 0.0451, 0.7605, 0.2606], ["O", "2i", 0.1202, 0.8892, 0.9967], ["O", "2i", 0.2433, 0.1936, 0.8222], ["O", "2i", 0.2584, 0.524, 0.1096], ["O", "2i", 0.2414, 0.7365, 0.7187], ["O", "2i", 0.476, 0.7273, 0.8969], ["N", "2i", 0.1175, 0.2421, 0.4325], ["N", "2i", 0.2328, 0.2471, 0.3073], ["H", "2i", 0.0316, 0.7568, 0.5809], ["H", "2i", 0.1258, 0.836, 0.0915], ["H", "2i", 0.1766, 0.8218, 0.8968], ["H", "2i", 0.1627, 0.5852, 0.1651], ["H", "2i", 0.3299, 0.6014, 0.0345], ["H", "2i", 0.4558, 0.7653, 0.401]], "relaxed_in": "r²SCAN+U+rVV10 (U = 2.4 eV on Ni)", "starting_structure": "a measured one from the Crystallography Open Database"}, "ground_state": {"method": "r²SCAN+U+rVV10", "program": "dft", "energy_above_hull_meV_per_atom": 140}, "notes_on_the_results": {"notes": ["By their coarse meshes of k-points, the list's energies can be several meV off.", "The lowest orders that were compared lie within 1 meV per magnetic atom of each other, so in this method the crystal would order only below about 10 K, if at all, unless other pairs of spins couple more strongly.", "The magnetic order is undecided, since the lowest states are too close to rank with confidence. One of them has opposed spins and no net moment, and the values are for another.", "No state is clearly lower than this one, of those found from 17 collinear starts. The list's distances and energies, per Ni, are from rougher runs with fewer k-points, on the structure relaxed from parallel spins. With the full k-points, and relaxed only where that promised a gain, the best other state lies 0.8 meV per Ni lower. That is so slight that parallel spins are shown by convention. The gap depends on the order: in r²SCAN+U+rVV10 and on the same k-points, another state, with opposed spins and no net moment, has a gap that is 0.21 eV wider. The list leaves out further states, from −0.1 up."]}}